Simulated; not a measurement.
{"formula": "Ba4Bi3ScO12", "space_group": "Im-3m", "property": "band gap", "method": {"name": "HSE06, without phonons or spin–orbit coupling, but for the values that name the coupling", "program": "dft", "known_error": "In our tests HSE06 closed several narrow gaps, of up to 0.3 eV, and an optical one of 0.75 eV. A zero can also be false where the real crystal has a lower symmetry."}, "notes": ["The calculation keeps the crystal's symmetry, so it could miss a gap that needs orbitals or charges to order, or atoms to pair."], "caution": "The crystal's structure or ground state is in some doubt; see the notes after the results.", "structure": {"cell": {"a": 8.571}, "sites": [["Ba", "8c", 0.25, 0.25, 0.25], ["Bi", "6b", 0, 0.5, 0.5], ["Sc", "2a", 0, 0, 0], ["O", "12d", 0.25, 0, 0.5], ["O", "12e", 0.2476, 0, 0]], "relaxed_in": "r²SCAN", "starting_structure": "a calculated one from the Alexandria database"}, "values": {"band_gap_eV": 0.0, "band_gap_with_spin_orbit_eV": 0.0}, "ground_state": {"method": "r²SCAN", "program": "dft", "energy_above_hull_meV_per_atom": 47, "band_gap_eV": 0.0, "band_gap_with_spin_orbit_eV": 0.0, "magnetic_order": "none"}, "notes_on_the_results": {"notes": ["When HSE06 is made self-consistent with spin–orbit coupling, there is still no gap.", "The remaining notes are on the crystal's structure and ground state.", "By the formula's charges, its Bi has a partly filled s shell, so in the real crystal those ions may split into two valences and open a gap. In our tests BaBiO₃, SrBiO₃ and BiO₂ were metals with one Bi site, but had gaps in lower forms with two."]}, "run_times": {"this_property": ["HSE06 single point with band energies (20 atoms, 4×4×4 k-mesh, bands at 3 k-points): 35 s on 16 vCPUs (AMD EPYC).", "r²SCAN+SOC single point with band energies (20 atoms, 5×5×5 k-mesh, with a search for the band edges over many further k-points): 40 s on 16 vCPUs (AMD EPYC).", "HSE06+SOC single point with band energies (20 atoms, 4×4×4 k-mesh, bands at 1 k-point): 3.0 min on 32 vCPUs (AMD EPYC).", "Together these used 2.0 vCPU-hours."]}}